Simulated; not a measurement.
{"film": "amorphous TeO₂", "guest": "La", "method": "Plane-wave PAW DFT in our DFT code, at Γ, in fixed periodic cells with one added atom of the guest. Many starts were proposed by a learned potential, and r²SCAN found every structure here, with a cutoff of 330 eV, coarse grids and a held total spin. Energies are single points at those structures, with a free spin and the program's search for lower electronic states, in r²SCAN, r²SCAN+rVV10 and PBEsol at 570 eV, and in HSE06 and DD-PBE0 at 510 eV. (The cutoffs are smooth, and the program's warnings quote their upper ends, 10% higher.) Another method may prefer another site, spin or path than r²SCAN's. DD-PBE0 is PBE0 with 1/ε∞ of exact exchange, here 0.22. A full shell with a wide gap was tested for a magnetic state only in r²SCAN. There is no spin–orbit coupling, and no thermal or zero-point term. A cell's highest filled and lowest empty Kohn–Sham levels are given where they lie at the guest, shifted for its images, which can put them outside the gap.", "cells": "The film is modelled by 6 periodic cells, with no surface, which were chosen from 8 for a low energy and a wide gap. First the learned potential PET-MAD-S 1.6 quenched them from the melt at a median rate of about 50 K/ps, with springs to keep hot anions from pairing. r²SCAN, in an earlier build of our DFT code, then aged each by keeping whichever of over 100 local disturbances lowered it, and r²SCAN+rVV10 relaxed it to zero stress. This record uses 2 of them.", "check_against_measurements": "We found no measured energy of solution or charge level to check these against. Ten ions' bonds in silica, two silicate glasses and As₂Se₃ were a mean of 3.7% from those in X-ray absorption, and mostly too long, which missed our mark of 3%. The measured ions have compensating charges nearby, which these lack, and six are in a glass of another composition.", "known_errors": "Cells scatter by a median 0.14 eV, and in 10 trials another seed's first search moved the stablest energy by a mean of 0.15 eV (each about 6% of a typical one), and at worst by 0.65 eV. In cells four times as large, 9 energies at charge +1 moved by a mean of 0.02 eV (about 1%), 16 at +2 by 0.10 eV (2%), and 10 at higher charges by 0.25 eV (5%), and at worst by 0.53 eV. About a tenth of charged sites have a potential that is centred away from the guest, and can be further off. VASP's r²SCAN, at the same structures, differed from 21 energies of solution by a mean of 0.04 eV (1.5%). A search twice as hard found a site over 0.1 eV lower for 16 of 81 charges, and ended that much higher for 3. Real films have rarer and deeper sites, and other defects, than a few small cells do, and their density may differ.", "film_alone": {"atoms_in_a_cell": {"O": 68, "Te": 34}, "density_g_per_cm3": 5.61, "r²SCAN_permittivity_at_Γ_as_a_median_of_three_cells": {"static": 24.56, "optical": 4.49}, "gap_at_Γ_eV": {"r²SCAN": 3.12, "r²SCAN+rVV10": 3.09, "PBEsol": 2.74, "HSE06": 3.91, "DD-PBE0": 4.42}}, "definitions": "An energy of solution is that of moving one atom from its own crystal (fcc La, relaxed in each semilocal method on a dense mesh), or from the vacuum, to the lowest site found in a cell. Any electrons go to or from the middle of that method's gap. A real contact sets another Fermi level, and each eV higher adds the charge × 1 eV, so a negative energy needn't mean that the metal dissolves. A charge is the whole cell's, and needn't be the guest's oxidation state. Its images are corrected by Kumagai and Oba's scheme. Charges from 0 to +3 were tried. A learned potential relaxed over 100 starts in a cell, in its voids and its bonds, and at each charge r²SCAN relaxed the lowest few and some others. In cell 1 r²SCAN also started from low sites found there for Rh. In cell 2 r²SCAN also started from low sites found there for Rh. The guest replaces no atom, so a slow reaction with the film could end lower. A charge has values only if r²SCAN leaves no loose electron, hole or spin in the film in at least half of the cells, though the film's own bonds may take up or give a pair of electrons. A level under 0 or over the gap lies in a band. Two of the film's atoms count as bonded up to 0.33 Å over their covalent radii's sum, unless both are Si, Ge, B or P and they share two or more N, O or C neighbours. A bond is listed as broken or made only if their distance also changes by over 0.5 Å, and a metal's contacts with metals, Si or Ge aren't listed.", "stablest_charge_at_mid-gap": {"r²SCAN": "+3", "r²SCAN+rVV10": "+3", "PBEsol": "+3", "HSE06": "+3", "DD-PBE0": "+3"}, "its_mean_energy_of_solution_eV": {"from_its_crystal": {"r²SCAN": -6.75, "r²SCAN+rVV10": -7.05, "PBEsol": -6.5}, "from_the_free_atom": {"r²SCAN": -10.68, "r²SCAN+rVV10": -11.26, "PBEsol": -11.25, "HSE06": -10.81, "DD-PBE0": -10.79}}, "references'_moments_μB": {"the_free_atom": {"r²SCAN": 3.0, "r²SCAN+rVV10": 3.0, "PBEsol": 1.0, "HSE06": 1.0, "DD-PBE0": 1.0}}, "mean_charge_levels_over_the_valence_edge_eV": {"r²SCAN": {"+3/+1": 1.79}, "r²SCAN+rVV10": {"+3/+1": 1.78}, "PBEsol": {"+3/+1": 1.59}, "HSE06": {"+3/+1": 2.35}, "DD-PBE0": {"+3/+1": 2.57}}, "methods_agree_on": {"the_stablest_charge": true, "the_sign_from_its_crystal": true, "the_sign_from_the_free_atom": true}, "by_charge": {"+1": {"mean_from_its_crystal_eV": {"r²SCAN": -6.3, "r²SCAN+rVV10": -6.59, "PBEsol": -6.07}, "mean_from_the_free_atom_eV": {"r²SCAN": -10.23, "r²SCAN+rVV10": -10.8, "PBEsol": -10.81, "HSE06": -10.03, "DD-PBE0": -10.06}, "r²SCAN_lowest_sites": {"cell 1": {"from_its_crystal_eV": -5.96, "charge_correction_in_that_eV": 0.11, "film's_bonds_changed": {"broken": {"Te–O": 4}, "made": {"Te–O": 4}}, "neighbours_Å": "O 2.38, O 2.39, O 2.48, O 2.50, O 2.52, O 2.71, O 2.76, O 2.83, O 3.09", "guest's_Bader_charge_e": 2.27, "cell's_moment_μB": 0, "atoms_within_3.6_Å_of_the_guest_xyz": "O 0.88 2.17 0.40; O -1.85 1.52 -0.07; O -0.96 -1.81 1.39; O -1.74 -1.29 -1.23; O 1.95 -0.57 1.48; O 2.42 -0.22 -1.20; O 0.65 1.61 -2.15; O -1.26 0.45 2.49; O 0.42 -3.01 -0.53; Te 2.02 2.49 -1.06"}, "cell 2": {"from_its_crystal_eV": -6.64, "charge_correction_in_that_eV": 0.13, "film's_bonds_changed": {"broken": {"Te–O": 13}, "made": {"Te–O": 7}}, "neighbours_Å": "O 2.36, O 2.38, O 2.41, O 2.45, O 2.50, O 2.61, O 2.78", "guest's_Bader_charge_e": 2.27, "cell's_moment_μB": 0, "atoms_within_3.6_Å_of_the_guest_xyz": "O 0.48 -2.02 -1.12; O -2.23 -0.71 0.39; O -0.50 1.76 1.58; O 2.00 -0.72 1.22; O -0.92 1.17 -2.02; O -0.35 -1.17 2.31; O 1.27 2.17 -1.18; Te 1.46 -1.63 2.71"}}}, "+3": {"mean_from_its_crystal_eV": {"r²SCAN": -6.75, "r²SCAN+rVV10": -7.05, "PBEsol": -6.5}, "mean_from_the_free_atom_eV": {"r²SCAN": -10.68, "r²SCAN+rVV10": -11.26, "PBEsol": -11.25, "HSE06": -10.81, "DD-PBE0": -10.79}, "r²SCAN_lowest_sites": {"cell 1": {"from_its_crystal_eV": -6.1, "charge_correction_in_that_eV": 0.66, "film's_bonds_changed": {"broken": {"Te–O": 3}, "made": {"Te–O": 1}}, "neighbours_Å": "O 2.35, O 2.46, O 2.48, O 2.52, O 2.56, O 2.58, O 2.67, O 2.87", "guest's_Bader_charge_e": 2.27, "cell's_moment_μB": 0, "atoms_within_3.6_Å_of_the_guest_xyz": "O -0.48 1.96 -1.20; O 1.93 -0.33 -1.49; O -0.93 -2.18 0.73; O 1.82 1.53 0.85; O -2.54 -0.15 -0.22; O -0.26 -0.16 2.56; O 1.68 -1.51 1.43; O -0.21 -1.73 -2.28; Te 0.42 -1.90 2.76; Te -2.83 -2.10 0.61; Te 2.54 0.81 2.39"}, "cell 2": {"from_its_crystal_eV": -7.4, "charge_correction_in_that_eV": 0.64, "film's_bonds_changed": {"broken": {"Te–O": 9}, "made": {"Te–O": 6}}, "neighbours_Å": "O 2.29, O 2.37, O 2.43, O 2.45, O 2.60, O 2.65, O 2.78", "guest's_Bader_charge_e": 2.28, "cell's_moment_μB": 0, "atoms_within_3.6_Å_of_the_guest_xyz": "O -1.09 1.34 -1.52; O -1.11 -2.00 -0.61; O 2.08 0.57 1.12; O -2.12 0.47 1.13; O 1.56 -0.61 -1.98; O -0.11 0.12 2.64; O 1.21 -1.86 1.67; Te 1.79 -0.02 2.85; O -0.20 2.94 2.02"}}}}, "charges_with_no_value": {"0": "In r²SCAN much of the spin lies in the film, away from the guest, in most or all of the cells.", "+2": "In r²SCAN much of the spin lies in the film, away from the guest, in most or all of the cells."}, "run_times": ["the guest's starting places, by geometry alone, 2 runs: 7 to 10 s each on 4 vCPUs (AMD EPYC 9755).", "relaxations with a learned potential, and not DFT, 16 runs (103 atoms): 6 to 22 s each on one shared H100.", "relaxations at each charge, in r²SCAN at the searches' cutoff, in our DFT code, 2 runs (103 atoms): 92 to 100 s each on one H100.", "relaxations at each charge, in r²SCAN at the searches' cutoff, in our DFT code, 4 runs (103 atoms): 93 to 611 s each on 4 vCPUs (AMD EPYC 9755).", "single points in r²SCAN, then r²SCAN+rVV10, then PBEsol, with the search for lower states, in our DFT code, 6 runs (102 to 103 atoms): 82 to 210 s each on 8 vCPUs (AMD EPYC, AMD EPYC 9755).", "single points in HSE06, then DD-PBE0, with the search for lower states, in our DFT code, 2 runs (102 atoms): 13 to 18 s each on one H200.", "relaxations of the film with the guest taken out, in r²SCAN at the searches' cutoff, in our DFT code, 2 runs (102 atoms): 427 to 431 s each on 4 vCPUs (AMD EPYC 9755).", "single points in r²SCAN, with the search for lower states, in our DFT code, 2 runs (102 atoms): 122 to 140 s each on 8 vCPUs (AMD EPYC 9755).", "single points in HSE06, then DD-PBE0, with the search for lower states, in our DFT code, 4 runs (103 atoms): 18 to 30 s each on one H100.", "the free atom in r²SCAN, in our DFT code (1 atoms): 119 s on 8 vCPUs (AMD EPYC).", "the free atom in r²SCAN+rVV10, in our DFT code (1 atoms): 150 s on 8 vCPUs (AMD EPYC).", "the free atom in PBEsol, in our DFT code (1 atoms): 238 s on 8 vCPUs (AMD EPYC).", "the free atom in HSE06, in our DFT code (1 atoms): 66 s on 8 vCPUs (AMD EPYC).", "the free atom in DD-PBE0, in our DFT code (1 atoms): 129 s on 8 vCPUs (AMD EPYC).", "the guest's own crystal, relaxed in r²SCAN, in our DFT code (1 atoms): 37 s on 8 vCPUs (AMD EPYC).", "the guest's own crystal, relaxed in r²SCAN+rVV10, in our DFT code (1 atoms): 22 s on 8 vCPUs (AMD EPYC).", "the guest's own crystal, relaxed in PBEsol, in our DFT code (1 atoms): 11 s on 8 vCPUs (AMD EPYC)."]}